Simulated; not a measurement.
{"material": "amorphous Hf₀.₆Si₀.₄O₂ on monolayer WSe₂", "family": "amorphous insulators on monolayer channels", "design": {"channel": "WSe2", "host": "Hf", "guest": "Si", "share": 0.4, "nitrogen": 0}, "what": "one periodic stack of amorphous Hf₀.₆Si₀.₄O₂ and monolayer WSe₂, with two interfaces", "formula": "Hf25W12H8O88Se24Si17", "method": "A stack is periodic, with one perfect trigonal prismatic sheet of 12 formula units between the two faces of a film of the insulator. The film was melted and quenched alone by the learned potential PET-MAD, with every mass set to 25 u, and four hydrogens on each face, which extra anions balance (two H₂O in an oxide). Restraints kept it within 21 Å, the anions apart, and each hydrogen on an anion near its face. That potential, with D3's dispersion, laid the sheet on the film and set the stack's height. Then r²SCAN+rVV10 relaxed its atoms for up to about eight steps at Γ, and r²SCAN at one other k-point lined up the sheet and the film's middle by the potentials at their atoms. The insulator's edges are medians over 6 cells of the glass alone, which PET-MAD quenched and r²SCAN relaxed. They are from PBE0 with 1/ε∞ of exact exchange, in one snapshot of PET-MAD's zero-point and 300 K vibrations. The sheet is cut from the 2H crystal, as r²SCAN+rVV10 relaxes that. Its edges are the free sheet's in HSE06, each moved as spin–orbit coupling moves r²SCAN's. The code is our DFT code, but for the crystal, the spin–orbit shifts and the glass's ε∞, which are VASP's.", "check_against_measurements": {"summary": "This method failed its check, against 20 barriers for holes by photoemission on MoS₂ and WS₂ of one or more layers. A change of insulator was 1.31 eV off (root mean square), where 0.5 was allowed and predicting no change gives 1.28. The values were 1.0 eV off, and the worst, one each of TiO₂ and ZnO, 2.5 eV. Three changes of channel on silica were 0.95 eV off, against 0.57. Six conduction edges by internal photoemission were from 0.4 eV too low to 1.4 eV too high. These figures are from before hydrogen was tethered to the anions in the melt. The channel's gap, which the barrier for electrons subtracts, is unchecked, as are the density, the permittivity and the bonds.", "properties": {}}, "caveats": ["The barriers rest on the dipoles of the film's faces, which the potential and the assumed amount of hydrogen set, and the standard errors leave that out. The potential feels no long-range field, and nothing keeps a film unpolarised. So a stack's barriers are for the film's middle, between faces whose own can differ by 2 eV. An insulator that is grown on a sheet may meet it quite differently, and its screening of the sheet's gap isn't included.", "A stack has a gap if r²SCAN gives it over 0.3 eV at its one k-point. The others are averaged in, and the mean is unsound if they are the majority.", "By our own rule, a cell is partly crystallised if its cations' strongest Bragg peak is over half a perfect crystal's. Glassy ones have 0.15 to 0.4 of it, and some lie between.", "The hybrid's gaps of these glasses can miss those of real films by about 2 eV either way. Silica's is 9.9 eV against a measured 8.9 (Afanas'ev and Stesmans, 2000).", "The quick quench leaves defects in some films, such as molecules of water, or silicon with under four anions."], "this_stack": {"electron_barrier_ev": 1.439, "hole_barrier_ev": 4.166, "r2scan_gap_at_one_k_point_ev": 2.272}, "mean_of_all_stacks": {"electron_barrier_ev": 1.664, "hole_barrier_ev": 3.944, "percent_with_a_gap": 100.0}, "partly_crystallised": false, "strongest_bragg_peak_of_the_cations": 0.227, "closest_pair_across_without_hydrogen": {"atoms": "Se–O", "angstrom": 2.96}, "hydrogens_on_no_anion": 0, "oxygens_with_two_or_more_hydrogens": 1, "silicons_with_under_four_anions": 0, "quench_ps": 13.8, "structure_from_learned_potential": {"lattice_angstrom": [[11.424, 0.0, 0.0], [-5.712, 9.894, 0.0], [0.0, 0.0, 24.82]], "sites_fractional": [["W", 0.1548, 0.6326, 0.0614], ["Se", 0.8211, 0.299, 0.9949], ["Se", 0.8216, 0.2976, 0.1276], ["W", 0.3212, 0.9662, 0.0614], ["Se", 0.9878, 0.6324, 0.9945], ["Se", 0.9883, 0.6326, 0.1283], ["W", 0.1545, 0.132, 0.0613], ["Se", 0.8208, 0.7983, 0.9948], ["Se", 0.8213, 0.7979, 0.129], ["W", 0.3211, 0.4651, 0.0614], ["Se", 0.987, 0.1308, 0.9944], ["Se", 0.9882, 0.1326, 0.1286], ["W", 0.487, 0.7975, 0.0624], ["Se", 0.1551, 0.4661, 0.9941], ["Se", 0.1534, 0.4647, 0.1278], ["W", 0.4875, 0.2984, 0.0616], ["Se", 0.1548, 0.9658, 0.9939], ["Se", 0.1545, 0.966, 0.1286], ["W", 0.6542, 0.6317, 0.0618], ["Se", 0.3216, 0.2989, 0.9944], ["Se", 0.3208, 0.2986, 0.1285], ["W", 0.8215, 0.9645, 0.0622], ["Se", 0.488, 0.6321, 0.9948], ["Se", 0.487, 0.6309, 0.129], ["W", 0.654, 0.1309, 0.0617], ["Se", 0.3222, 0.7995, 0.9948], ["Se", 0.3203, 0.7991, 0.1287], ["W", 0.821, 0.4657, 0.0616], ["Se", 0.4888, 0.1322, 0.9945], ["Se", 0.4883, 0.1324, 0.1287], ["W", 0.988, 0.7993, 0.0615], ["Se", 0.6543, 0.4653, 0.9946], ["Se", 0.6543, 0.4651, 0.1285], ["W", 0.9882, 0.2982, 0.0609], ["Se", 0.6536, 0.962, 0.9962], ["Se", 0.6542, 0.9647, 0.1288], ["O", 0.8254, 0.2359, 0.8146], ["O", 0.0026, 0.0311, 0.5483], ["O", 0.6851, 0.57, 0.6922], ["Si", 0.3641, 0.8434, 0.3582], ["O", 0.5731, 0.5706, 0.4962], ["Hf", 0.9618, 0.2328, 0.7631], ["O", 0.771, 0.459, 0.6298], ["O", 0.7104, 0.8746, 0.3207], ["Si", 0.08, 0.0204, 0.6058], ["Si", 0.9721, 0.954, 0.7231], ["Si", 0.6805, 0.1101, 0.8308], ["O", 0.2504, 0.5931, 0.2427], ["O", 0.4637, 0.1932, 0.5539], ["O", 0.1134, 0.9818, 0.3919], ["Hf", 0.6289, 0.4096, 0.4559], ["Hf", 0.0457, 0.2302, 0.5392], ["O", 0.4867, 0.9241, 0.723], ["O", 0.783, 0.6177, 0.4369], ["Hf", 0.3638, 0.542, 0.6087], ["O", 0.1484, 0.3642, 0.399], ["O", 0.2283, 0.3362, 0.5065], ["O", 0.3783, 0.59, 0.6833], ["O", 0.6267, 0.2189, 0.2987], ["Hf", 0.9513, 0.236, 0.3901], ["Hf", 0.6424, 0.1859, 0.3823], ["Si", 0.9375, 0.6513, 0.4539], ["O", 0.6963, 0.6691, 0.5914], ["O", 0.9161, 0.3484, 0.6252], ["Si", 0.284, 0.3145, 0.7937], ["O", 0.59, 0.8797, 0.6462], ["O", 0.0334, 0.6941, 0.4031], ["O", 0.4203, 0.7613, 0.8227], ["O", 0.2535, 0.7698, 0.5358], ["Hf", 0.0566, 0.8021, 0.3384], ["Si", 0.714, 0.6777, 0.7375], ["O", 0.0683, 0.4352, 0.8027], ["O", 0.2075, 0.088, 0.4798], ["O", 0.4404, 0.1079, 0.3902], ["Si", 0.3736, 0.6441, 0.2856], ["O", 0.525, 0.9507, 0.3378], ["O", 0.1135, 0.5513, 0.6764], ["O", 0.4773, 0.0292, 0.6256], ["Hf", 0.7349, 0.1281, 0.5008], ["Hf", 0.6877, 0.9575, 0.7231], ["O", 0.7779, 0.1564, 0.7091], ["O", 0.294, 0.7935, 0.6507], ["Hf", 0.4838, 0.2359, 0.768], ["O", 0.2116, 0.0094, 0.5825], ["O", 0.3637, 0.8522, 0.4224], ["O", 0.5251, 0.5556, 0.3918], ["O", 0.1727, 0.2004, 0.5978], ["O", 0.7961, 0.4135, 0.2303], ["O", 0.7503, 0.1076, 0.4203], ["O", 0.3222, 0.4704, 0.8058], ["O", 0.3407, 0.6044, 0.4625], ["O", 0.9479, 0.8804, 0.3047], ["Hf", 0.3004, 0.1454, 0.4043], ["Hf", 0.8511, 0.4264, 0.5588], ["O", 0.5282, 0.0022, 0.5234], ["O", 0.9041, 0.5345, 0.8394], ["O", 0.5673, 0.2371, 0.7009], ["O", 0.6604, 0.2512, 0.4658], ["O", 0.6844, 0.4539, 0.5374], ["O", 0.2467, 0.7219, 0.7513], ["O", 0.6375, 0.3816, 0.8093], ["O", 0.0154, 0.7927, 0.4912], ["Hf", 0.3768, 0.8982, 0.7987], ["O", 0.2528, 0.8651, 0.3262], ["O", 0.9783, 0.1383, 0.4628], ["O", 0.8057, 0.8247, 0.5009], ["O", 0.6726, 0.0983, 0.8961], ["O", 0.6894, 0.0438, 0.2533], ["Hf", 0.3954, 0.6386, 0.7634], ["Hf", 0.3996, 0.7871, 0.49], ["O", 0.4549, 0.4359, 0.583], ["Si", 0.0651, 0.4083, 0.65], ["O", 0.4994, 0.7799, 0.2591], ["O", 0.9767, 0.8452, 0.6059], ["O", 0.9166, 0.2993, 0.5192], ["O", 0.0342, 0.925, 0.7754], ["Si", 0.6057, 0.5326, 0.5563], ["O", 0.1195, 0.2176, 0.7939], ["Si", 0.1688, 0.704, 0.6939], ["O", 0.6019, 0.834, 0.4785], ["Hf", 0.1161, 0.8065, 0.5596], ["O", 0.0625, 0.0324, 0.672], ["O", 0.4209, 0.314, 0.4609], ["O", 0.93, 0.6254, 0.3047], ["O", 0.1608, 0.4268, 0.5974], ["O", 0.8923, 0.0312, 0.7433], ["O", 0.6066, 0.7295, 0.7508], ["O", 0.8375, 0.4513, 0.7407], ["O", 0.3734, 0.319, 0.7427], ["O", 0.3413, 0.6935, 0.3422], ["O", 0.8462, 0.8785, 0.4013], ["O", 0.0426, 0.7296, 0.6904], ["Hf", 0.8663, 0.6637, 0.646], ["O", 0.8489, 0.3166, 0.3538], ["Hf", 0.6759, 0.7252, 0.4393], ["Hf", 0.7549, 0.3184, 0.6821], ["O", 0.2423, 0.8978, 0.8515], ["O", 0.98, 0.6234, 0.5862], ["Si", 0.7859, 0.4993, 0.7936], ["O", 0.6936, 0.2181, 0.5732], ["O", 0.0646, 0.3126, 0.6967], ["O", 0.4079, 0.5258, 0.297], ["O", 0.6078, 0.4749, 0.3007], ["O", 0.4637, 0.7071, 0.5656], ["O", 0.9121, 0.5192, 0.4853], ["O", 0.536, 0.0999, 0.8137], ["Si", 0.6082, 0.9146, 0.2916], ["O", 0.8392, 0.8101, 0.7034], ["O", 0.7781, 0.0291, 0.5572], ["Si", 0.4838, 0.4655, 0.3339], ["Hf", 0.9954, 0.9672, 0.4654], ["Hf", 0.3212, 0.4392, 0.4365], ["O", 0.669, 0.9786, 0.8008], ["O", 0.7781, 0.6406, 0.7888], ["Si", 0.5327, 0.108, 0.5697], ["Si", 0.8694, 0.9384, 0.338], ["O", 0.9435, 0.1014, 0.3404], ["O", 0.3234, 0.224, 0.8359], ["Hf", 0.7709, 0.4448, 0.3069], ["Hf", 0.196, 0.0231, 0.8194], ["Hf", 0.676, 0.8332, 0.5561], ["O", 0.665, 0.3771, 0.3822], ["Si", 0.4569, 0.8988, 0.6577], ["O", 0.3619, 0.3193, 0.3586], ["O", 0.3161, 0.0359, 0.7621], ["Hf", 0.3106, 0.2151, 0.5407], ["H", 0.5373, 0.1952, 0.2869], ["H", 0.1657, 0.5169, 0.2533], ["H", 0.864, 0.4945, 0.2129], ["H", 0.6778, 0.1214, 0.2622], ["H", 0.1519, 0.4633, 0.822], ["H", 0.7587, 0.1492, 0.9137], ["H", 0.0144, 0.4704, 0.8198], ["H", 0.9478, 0.626, 0.8525]]}, "structure_after_r2scan": {"lattice_angstrom": [[11.424, 0.0, 0.0], [-5.712, 9.894, 0.0], [0.0, 0.0, 24.82]], "sites_fractional": [["W", 0.1518, 0.6085, 0.0606], ["Se", 0.8188, 0.2757, 0.9946], ["Se", 0.8178, 0.2734, 0.1277], ["W", 0.318, 0.9415, 0.0606], ["Se", 0.9845, 0.6084, 0.9936], ["Se", 0.9853, 0.6088, 0.1277], ["W", 0.151, 0.1083, 0.0608], ["Se", 0.8174, 0.7744, 0.9936], ["Se", 0.8176, 0.774, 0.1285], ["W", 0.3181, 0.4413, 0.0608], ["Se", 0.9838, 0.107, 0.9934], ["Se", 0.9846, 0.1081, 0.1284], ["W", 0.4836, 0.7734, 0.0613], ["Se", 0.1518, 0.4416, 0.9933], ["Se", 0.1506, 0.4408, 0.1277], ["W", 0.4846, 0.2745, 0.0608], ["Se", 0.1511, 0.942, 0.9933], ["Se", 0.1514, 0.9418, 0.128], ["W", 0.6507, 0.6075, 0.0609], ["Se", 0.3181, 0.2747, 0.9935], ["Se", 0.3179, 0.2746, 0.1282], ["W", 0.8178, 0.9406, 0.0613], ["Se", 0.4843, 0.6078, 0.9935], ["Se", 0.4841, 0.6072, 0.1286], ["W", 0.6505, 0.1065, 0.0608], ["Se", 0.3184, 0.7749, 0.9933], ["Se", 0.3175, 0.7753, 0.1282], ["W", 0.8172, 0.4417, 0.061], ["Se", 0.4846, 0.108, 0.9934], ["Se", 0.4846, 0.1077, 0.1282], ["W", 0.9844, 0.7753, 0.0608], ["Se", 0.6508, 0.4413, 0.9934], ["Se", 0.6506, 0.4412, 0.1283], ["W", 0.9851, 0.2741, 0.0606], ["Se", 0.6503, 0.9383, 0.9945], ["Se", 0.6505, 0.9401, 0.1284], ["O", 0.8223, 0.2362, 0.8147], ["O", 0.0055, 0.0393, 0.5494], ["O", 0.684, 0.5768, 0.6912], ["Si", 0.3678, 0.8505, 0.3576], ["O", 0.5755, 0.5794, 0.4966], ["Hf", 0.9591, 0.2384, 0.7625], ["O", 0.7732, 0.468, 0.6296], ["O", 0.7125, 0.8822, 0.3218], ["Si", 0.0809, 0.0301, 0.6079], ["Si", 0.9691, 0.9612, 0.7255], ["Si", 0.6757, 0.1161, 0.8315], ["O", 0.254, 0.5979, 0.2424], ["O", 0.4651, 0.1992, 0.5498], ["O", 0.117, 0.991, 0.3933], ["Hf", 0.6302, 0.4177, 0.4559], ["Hf", 0.0458, 0.2382, 0.5403], ["O", 0.4839, 0.9339, 0.7208], ["O", 0.7878, 0.627, 0.4393], ["Hf", 0.3652, 0.5479, 0.6073], ["O", 0.1515, 0.3687, 0.4008], ["O", 0.2305, 0.3456, 0.5081], ["O", 0.3786, 0.5958, 0.6813], ["O", 0.6271, 0.2254, 0.3002], ["Hf", 0.9539, 0.2444, 0.3909], ["Hf", 0.6449, 0.1944, 0.3829], ["Si", 0.9436, 0.6636, 0.4558], ["O", 0.6984, 0.6782, 0.5914], ["O", 0.918, 0.3561, 0.6248], ["Si", 0.2771, 0.3114, 0.7925], ["O", 0.5876, 0.8873, 0.6455], ["O", 0.039, 0.7098, 0.4046], ["O", 0.4176, 0.7551, 0.8227], ["O", 0.2582, 0.7832, 0.5353], ["Hf", 0.061, 0.8124, 0.3385], ["Si", 0.7119, 0.6835, 0.7371], ["O", 0.0679, 0.4447, 0.8], ["O", 0.2095, 0.0993, 0.4809], ["O", 0.4441, 0.1175, 0.3938], ["Si", 0.3776, 0.6514, 0.2848], ["O", 0.528, 0.9588, 0.3375], ["O", 0.1111, 0.5562, 0.6786], ["O", 0.4706, 0.0324, 0.623], ["Hf", 0.7388, 0.1374, 0.5006], ["Hf", 0.6813, 0.9616, 0.7226], ["O", 0.7757, 0.1611, 0.7085], ["O", 0.2887, 0.7989, 0.6499], ["Hf", 0.477, 0.2354, 0.7647], ["O", 0.2141, 0.021, 0.5849], ["O", 0.369, 0.8597, 0.4219], ["O", 0.5317, 0.564, 0.3924], ["O", 0.1723, 0.2103, 0.5997], ["O", 0.8081, 0.414, 0.2334], ["O", 0.7527, 0.115, 0.4204], ["O", 0.3221, 0.4688, 0.8051], ["O", 0.3441, 0.6129, 0.4623], ["O", 0.9524, 0.8908, 0.3052], ["Hf", 0.3037, 0.1553, 0.4053], ["Hf", 0.8551, 0.4371, 0.5589], ["O", 0.5337, 0.0113, 0.5228], ["O", 0.8968, 0.5295, 0.8366], ["O", 0.5627, 0.2387, 0.6977], ["O", 0.6679, 0.2627, 0.467], ["O", 0.6896, 0.4645, 0.5371], ["O", 0.2524, 0.7293, 0.7511], ["O", 0.6282, 0.3868, 0.8048], ["O", 0.0196, 0.8041, 0.4939], ["Hf", 0.3901, 0.9041, 0.7996], ["O", 0.2572, 0.8748, 0.3265], ["O", 0.9784, 0.1462, 0.4642], ["O", 0.8085, 0.8333, 0.5013], ["O", 0.6666, 0.0897, 0.8955], ["O", 0.6958, 0.0525, 0.2536], ["Hf", 0.3903, 0.6363, 0.7632], ["Hf", 0.4026, 0.7951, 0.4897], ["O", 0.4584, 0.4421, 0.5827], ["Si", 0.0662, 0.4163, 0.6503], ["O", 0.5027, 0.7884, 0.2589], ["O", 0.9797, 0.8545, 0.608], ["O", 0.9181, 0.3082, 0.5197], ["O", 0.0351, 0.9326, 0.7765], ["Si", 0.6093, 0.5414, 0.5564], ["O", 0.113, 0.2227, 0.7937], ["Si", 0.1686, 0.7099, 0.6954], ["O", 0.6047, 0.8415, 0.4788], ["Hf", 0.1213, 0.8168, 0.5623], ["O", 0.0573, 0.0416, 0.6738], ["O", 0.4226, 0.3234, 0.4615], ["O", 0.9331, 0.6343, 0.3073], ["O", 0.1618, 0.4373, 0.5974], ["O", 0.8837, 0.0325, 0.7466], ["O", 0.6044, 0.7352, 0.7498], ["O", 0.8316, 0.4504, 0.739], ["O", 0.3602, 0.312, 0.7399], ["O", 0.345, 0.7011, 0.3415], ["O", 0.8507, 0.887, 0.4018], ["O", 0.0423, 0.7355, 0.693], ["Hf", 0.8687, 0.6715, 0.6473], ["O", 0.8517, 0.3253, 0.3551], ["Hf", 0.6798, 0.7342, 0.4392], ["Hf", 0.7501, 0.32, 0.6793], ["O", 0.2532, 0.8986, 0.8517], ["O", 0.9846, 0.6331, 0.5879], ["Si", 0.7798, 0.5009, 0.7913], ["O", 0.6939, 0.2264, 0.5758], ["O", 0.0626, 0.3166, 0.696], ["O", 0.4136, 0.5348, 0.2976], ["O", 0.6128, 0.482, 0.3011], ["O", 0.4651, 0.7144, 0.5652], ["O", 0.924, 0.5333, 0.4869], ["O", 0.5353, 0.1144, 0.8143], ["Si", 0.6115, 0.9229, 0.2913], ["O", 0.8396, 0.8166, 0.7042], ["O", 0.7833, 0.0393, 0.5574], ["Si", 0.4894, 0.4742, 0.3341], ["Hf", 0.9996, 0.9765, 0.4663], ["Hf", 0.3247, 0.4469, 0.4375], ["O", 0.6444, 0.9785, 0.7992], ["O", 0.7771, 0.645, 0.7875], ["Si", 0.534, 0.116, 0.5688], ["Si", 0.8719, 0.9467, 0.3384], ["O", 0.9454, 0.1098, 0.3415], ["O", 0.3183, 0.2208, 0.8335], ["Hf", 0.777, 0.4527, 0.3074], ["Hf", 0.1989, 0.0182, 0.8204], ["Hf", 0.6797, 0.8427, 0.5559], ["O", 0.6691, 0.3865, 0.3831], ["Si", 0.4525, 0.9045, 0.6562], ["O", 0.367, 0.3285, 0.3593], ["O", 0.3148, 0.0321, 0.7614], ["Hf", 0.3117, 0.2238, 0.5426], ["H", 0.5398, 0.2027, 0.286], ["H", 0.1792, 0.5078, 0.2465], ["H", 0.8786, 0.4902, 0.2142], ["H", 0.6846, 0.1306, 0.261], ["H", 0.1413, 0.4619, 0.8243], ["H", 0.7407, 0.1562, 0.9168], ["H", 0.0101, 0.4772, 0.8165], ["H", 0.9273, 0.6067, 0.8598]]}, "definitions": "The barrier for holes is the channel's valence edge less the insulator's, and that for electrons is the insulator's conduction edge less the channel's. By our own rule, the glass's valence edge passes over one filled level for every 20 anions, which in oxides usually puts it 0.2 to 0.7 eV under the highest, and with nitrogen can put it further. Its conduction edge passes over up to as many empty levels that are spread over fewer than ten atoms.", "run_times": ["r²SCAN and HSE06 on the channel in our DFT code, 2 runs (3 to 12 atoms): 24 to 45 s each on 16 vCPUs (AMD EPYC, Intel Xeon).", "melt, quench and vibrations of the glass with PET-MAD, 6 runs (105 atoms): 1,187 to 1,259 s each on 4 vCPUs (Intel Xeon).", "r²SCAN relaxation of the glass in our DFT code, 6 runs (105 atoms): 178 to 429 s each on 16 vCPUs (AMD EPYC, Intel Xeon).", "levels of the glass in our DFT code, once with HSE06 and twice with dielectric-dependent PBE0, 6 runs (105 atoms): 356 to 573 s each on 16 vCPUs (AMD EPYC, Intel Xeon).", "melt and quench of the film with PET-MAD, 16 runs (138 atoms): 2,014 to 2,903 s each on 4 vCPUs (AMD EPYC).", "relaxation of the sheet on the film with PET-MAD and D3, 16 runs (174 atoms): 457 to 804 s each on 4 vCPUs (AMD EPYC).", "r²SCAN+rVV10 relaxation of the stack in our DFT code, 16 runs (174 atoms): 129 to 276 s each on 16 vCPUs (AMD EPYC, Intel Xeon)."]}